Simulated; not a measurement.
{"series": "SiCl3OCH(CH2N(CH3)2)(CH3)* → dmap* + SiCl3* (dmap is 1-dimethylamino-2-propoxide, C5H12NO), on the clean faces of conductors", "what_changes": "the face", "about": "These values are gathered from the members' own records, and the series may have further members that aren't given here. A pair of members is compared in the methods that have both. The methods disagree on it if two put it in opposite orders, each by more than any stated margin, and it's otherwise too close to tell if one is within that margin. Signs are counted likewise. A percentage is null where the mean size is within the margin. Agreement between methods doesn't show that they're right.", "quantities": [{"quantity": "the reaction's energy, in eV"}, {"quantity": "the barrier, as the rise from the reactants to the highest of them, the top and the products, in eV", "methods_and_checks": ["Plane-wave PAW DFT. rev-vdW-DF2 made the structures and vibrations, from starts that learned potentials proposed, and r²SCAN+rVV10, optB88-vdW and RPBE are single points on those structures. optB88-vdW is close kin to rev-vdW-DF2, so their agreement shows little, and RPBE has no dispersion, so it binds large fragments too weakly. A star marks what is adsorbed. Each fragment is alone in its cell on a clean face, where a film that grows is crowded and rough. Energies are electronic, with no zero-point energy unless they say so. Against 15 barriers of small molecules on Ru, Rh, Ir and NiAl, derived from measurements (three are those of functionals that match molecular beams, one of them RPBE), the mean absolute error was 0.41 eV (46% of the mean size) in rev-vdW-DF2, 0.50 (55%) in r²SCAN+rVV10, 0.35 (39%) in optB88-vdW and 0.16 (18%) in RPBE. On average rev-vdW-DF2 put the 7 from the gas 0.56 eV (77%) too low, the 5 splittings on the surface 0.29 eV (31%) too low and the 3 recombinations 0.28 eV (22%) too high. In rev-vdW-DF2, 29 differences between them of over 0.2 eV (0.87 on average) were 58% off, and 86% had the right sign. So rev-vdW-DF2 missed our pass mark (0.2 eV and 25%, with differences under 50% off and 85% right in sign). RPBE met it. Trends between faces are barely tested. No measured case had a halogen, a precursor or a large ligand, or was on Mo or a silicide."], "members": [{"member": "NiSi(010)", "note": "On the lowest proposed path DFT couldn't converge this step's saddle, so the barrier is only an estimate, which may be too high or too low. SiCl3OCH(CH2N(CH3)2)(CH3)* is taken as it lands from the gas, with no full bond from its Si to the slab. A form with one may be much lower, and may be the one in which it lands on another face. SiCl3OCH(CH2N(CH3)2)(CH3)* moves distant atoms of the slab by up to 0.46 Å, so its energy may include a change of the face itself. The top moves distant atoms of the slab by up to 0.44 Å, so its energy may include a change of the face itself. On PET-MAD the molecule broke as it landed in 28 of 112 tries, so it probably also has a faster way to split than this one. ", "rev-vdW-DF2": 0.84, "r²SCAN+rVV10": 0.92, "optB88-vdW": 0.95}, {"member": "NiSi(111)", "note": "On the lowest proposed path DFT couldn't converge this step's saddle, so the barrier is only an estimate, which may be too high or too low. SiCl3OCH(CH2N(CH3)2)(CH3)* is taken as it lands from the gas, with no full bond from its Si to the slab. A form with one may be much lower, and may be the one in which it lands on another face. On PET-MAD the molecule broke as it landed in 14 of 112 tries, so it probably also has a faster way to split than this one.", "r²SCAN+rVV10": 1.28, "optB88-vdW": 1.14}, {"member": "NiSi₂(111)", "note": "On the lowest proposed path DFT couldn't converge this step's saddle, so the barrier is only an estimate, which may be too high or too low. SiCl3OCH(CH2N(CH3)2)(CH3)* is taken as it lands from the gas, with no full bond from its Si to the slab. A form with one may be much lower, and may be the one in which it lands on another face. ", "rev-vdW-DF2": 1.46, "r²SCAN+rVV10": 1.76, "optB88-vdW": 1.47}, {"member": "δ-Ni₂Si(100)", "note": "SiCl3OCH(CH2N(CH3)2)(CH3)* is taken as it lands from the gas, with no full bond from its Si to the slab. A form with one may be much lower, and may be the one in which it lands on another face. On PET-MAD the molecule broke as it landed in 34 of 112 tries, so it probably also has a faster way to split than this one.", "rev-vdW-DF2": 0.82, "r²SCAN+rVV10": 0.91, "optB88-vdW": 0.93}]}]}